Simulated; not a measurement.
{"formula": "Nb3MoGa", "space_group": "Imma", "property": "Bader charges", "method": {"name": "r²SCAN, with Bader's analysis of the density", "program": "our DFT code", "known_error": "In our tests on over 100 crystals, our DFT code's and VASP's mean charges of an element differed by 0.01 e in the median, and by about 0.3 e at most, in perchlorates, where our DFT code's match a calculation with all the electrons."}, "notes": ["Sites are numbered by element in the order of the structure's list, and are given only where an element's atoms differ by 0.05 e or more.", "A Bader charge is not an oxidation state: in a salt it's usually smaller, and in an alloy it also counts how the atoms share the space.", "Our own script averages the atoms' charges, and gives any maximum of the density on a bond between two like atoms of a non-metal or metalloid to those atoms.", "Electrons between the atoms, as in an electride, count as an atom's unless the density has a maximum there."], "structure": {"cell": {"a": 4.731, "b": 15.029, "c": 9.483}, "sites": [["Nb", "8h", 0, 0.0507, 0.1276], ["Nb", "8h", 0, 0.1538, 0.8725], ["Nb", "8h", 0, 0.1546, 0.3776], ["Mo", "8h", 0, 0.0543, 0.6235], ["Ga", "4e", 0, 0.25, 0.1249], ["Ga", "4e", 0, 0.25, 0.6249]], "relaxed_in": "r²SCAN", "starting_structure": "a calculated one from the Alexandria database"}, "values": {"mean_charges_e": {"Nb": 0.42, "Mo": -0.51, "Ga": -0.75}, "charges_of_unlike_sites_e": {"Nb1": 0.36, "Nb2": 0.51, "Nb3": 0.4}, "mean_basin_volumes_Å3": {"Nb": 16.3, "Mo": 18.7, "Ga": 16.7}}, "ground_state": {"method": "r²SCAN", "program": "our DFT code", "energy_above_hull_meV_per_atom": 105, "magnetic_order": "none"}, "run_times": {"this_property": ["Our DFT code, r²SCAN single point with Bader charges (20 atoms, 288 k-points): 17 s on 16 vCPUs (AMD EPYC)."]}}